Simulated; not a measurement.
{"formula": "Nb3Ru3Ge2Si", "space_group": "P31m", "property": "electric field gradients and quadrupole couplings", "method": {"name": "r²SCAN", "program": "dft", "known_error": "In our tests on 74 crystals, 83 quadrupole couplings of various elements lay typically 10% from the measured ones, and within 25% four times in five, though small ones can be far off."}, "notes": ["The gradients are for atoms at rest. Vzz is the tensor's principal value of largest size. A coupling is the size of eQVzz/h, for the isotope's tabulated quadrupole moment Q (Stone, IAEA, INDC(NDS)-0833, 2021)."], "caution": "Some of these results are doubtful; see the notes after them.", "structure": {"cell": {"a": 6.494, "c": 3.737}, "sites": [["Nb", "3c", 0.4137, 0, 0], ["Ru", "3c", 0.7579, 0, 0.4468], ["Ge", "2b", "1/3", "2/3", 0.5026], ["Si", "1a", 0, 0, 0.9448]], "relaxed_in": "r²SCAN", "starting_structure": "a guess, made by putting other elements into another crystal's structure, and relaxing or resizing it with learned potentials"}, "values": {"sites": {"Nb": {"Vzz_1e21_V_per_m2": -4.59, "asymmetry": 0.06, "Vzz_axis": "towards a neighbouring Si", "isotope": "93Nb", "quadrupole_coupling_size_MHz": 35.5, "highest_NQR_line_MHz": 5.91}, "Ru": {"Vzz_1e21_V_per_m2": -2.77, "asymmetry": 0.19, "isotope": "101Ru", "quadrupole_coupling_size_MHz": 30.8, "highest_NQR_line_MHz": 9.18}, "Ge": {"Vzz_1e21_V_per_m2": 0.28, "asymmetry": 0.0, "isotope": "73Ge", "quadrupole_coupling_size_MHz": 1.33, "highest_NQR_line_MHz": 0.222}, "Si": {"Vzz_1e21_V_per_m2": -2.51, "asymmetry": 0.0}}}, "ground_state": {"method": "r²SCAN", "program": "dft", "energy_above_hull_meV_per_atom": 0, "magnetic_order": "none"}, "notes_on_the_results": {"notes": ["Among the atoms of Nb, Vzz lies along 3 different directions.", "By Löwdin's projections, Nb's d orbitals hold 4.25 electrons, and dxy + dx²−y² − (dxz + dyz)/2 − dz² is +0.01, with z along the axis of Vzz. These counts move charge from anions to cations, so they compare only between sites with like neighbours, and to about 0.03 electron. A positive imbalance makes Vzz more positive, but uneven p orbitals, which aren't counted, often outweigh it.", "At Ru, Ge and Si, a coarser mesh of k-points may change the gradient by up to a quarter, or by 0.04 × 10²¹ V/m² where it is small."]}, "run_times": {"this_property": ["r²SCAN single point with electric field gradients, 2 runs (9 atoms): 17 s (1,700 k-points) and 31 s (3,718 k-points) on 16 vCPUs (AMD EPYC).", "r²SCAN single point (9 atoms, 832 k-points): 36 s on 4 vCPUs (AMD EPYC).", "Together these used 15 vCPU-minutes."]}}